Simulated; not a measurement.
{"formula": "Hf3TiN", "space_group": "Pm-3m", "property": "magnetic ground state among collinear orders", "method": {"name": "r²SCAN", "program": "dft", "known_error": "On metals with no moment on V to Ni or in an f shell in our tests, it told rightly whether a magnet has a net moment or is an antiferromagnet in 4 of 7, gave moments to 7 of 18 that have no magnetic order, and made weak magnets' moments several times too large. Its competing phases and elements may have used one too. Put on one zero, their energies agreed within 0.13 meV per atom in nine of ten, but about one magnetic run in fifty ended in another state."}, "notes": ["The moments are spins alone, and a site's is that within a sphere whose radius is about 0.4 of its atom's shortest bond.", "The values with spin–orbit coupling rest on a further run, with no atom moved and the spins started along c. All the others leave it out.", "r²SCAN can give a metal moments that are too large, or that the real one lacks, and can choose the wrong order."], "caution": "Some of these results are doubtful; see the notes after them.", "values": {"magnetic_order": "antiferromagnetic", "kind_of_order_is_decided_in_this_method": true, "net_moment_μB_per_formula_unit": 0.0, "site_moments_μB": {"Ti": [0.93, -0.93]}, "with_spin_orbit": {"sizes_of_spin_moments_μB": {"Ti": 0.91}}, "without_it_on_the_same_k_points": {"sizes_of_spin_moments_μB": {"Ti": 0.96}}, "list_of_orders": [{"order": "the ground state's order (spins opposed in all of the Ti–Ti pairs at 4.44 Å)", "energy_meV_per_magnetic_atom": -22}, {"order": "parallel spins (0.5 μB on Ti)", "energy_meV_per_magnetic_atom": 0}, {"order": "spins opposed in 1/3 of the Ti–Ti pairs at 4.44 Å (0.6 μB on Ti)", "energy_meV_per_magnetic_atom": 6.6}, {"order": "spins opposed in 2/3 of the Ti–Ti pairs at 4.44 Å (0.5 μB on Ti)", "energy_meV_per_magnetic_atom": 11.8}]}, "structure": {"cell": {"a": 4.442}, "sites": [["Hf", "3c", 0, 0.5, 0.5], ["Ti", "1a", 0, 0, 0], ["N", "1b", 0.5, 0.5, 0.5]], "relaxed_in": "r²SCAN", "starting_structure": "a calculated one from the Alexandria database"}, "ground_state": {"method": "r²SCAN", "program": "dft", "energy_above_hull_meV_per_atom": 101}, "notes_on_the_results": {"notes": ["By their coarse meshes of k-points, the list's energies can be several meV off.", "Spins are opposed in all of the Ti–Ti pairs at 4.44 Å and in none at 6.28 Å. The spins form alternating (111) layers, 2.6 Å apart.", "This is the lowest state found from five collinear starts. The list's distances and energies, per Ti, are from rougher runs with fewer k-points, on the structure relaxed from parallel spins. With the full k-points, and relaxed only where that promised a gain, this state lies 28 meV per Ti below parallel spins. Relaxing this order promised next to no gain, so its structure is the one to which the parallel start relaxed. The list leaves out the state without moments, which lies at +15.2."]}}